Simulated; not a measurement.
{"formula": "AgHfVO5", "space_group": "C2/c", "property": "Seebeck coefficient against doping and temperature", "of": {"carriers": "electrons"}, "method": {"name": "Boltzmann equation at a constant relaxation time, on r²SCAN's bands with spin–orbit coupling", "program": "The DFT code and BoltzTraP2 26.3.1", "known_error": "In our only tests with gaps over 1 eV in r²SCAN, on three oxides and TiCoSb, whose gaps reach 2.2 eV, it fell short of all 14 measured coefficients, typically by a third."}, "notes": ["BoltzTraP2 interpolated the bands from 114 k-points that symmetry leaves distinct, and misses further points near the edges by about 1 meV.", "Each mass is that of one parabolic band with as many electrons and the same conductivity or Seebeck coefficient.", "The values without an axis are for grains of all orientations side by side. In so low a symmetry the axes are the conductivity's principal ones, which are found anew at each doping and temperature.", "While one sign of carrier conducts, the coefficient depends on how the relaxation time changes with energy, and not on its length. The second set of values has scattering in proportion to the density of states, which in doped crystals missed measurements by more, nearly always falling short, and sometimes had the wrong sign.", "The highest power factor is sought among the dopings of 10¹⁷ to 10²¹ per cm³ that give the coefficient the carriers' own sign, and leave the Fermi level within 0.5 eV of the gap.", "Doping only moves the Fermi level in the static crystal's bands, which is crude at 10²¹ per cm³. Phonon drag and polarons are left out, and whether the crystal can be so doped or so heated isn't calculated.", "The remaining notes are on the crystal's structure and ground state.", "r²SCAN puts Cu's and Ag's filled d levels too high, so such a compound's gap is typically 0.8 to 1.5 eV too narrow, and can close."], "values": {"net_doping_per_cm3": [1e+18, 1e+19, 1e+20, 1e+21], "seebeck_coefficient_microvolt_per_K": {"300 K": [-569, -373, -195, -81], "600 K": [-696, -499, -305, -135], "900 K": [-762, -564, -367, -179]}, "seebeck_coefficient_with_scattering_by_density_of_states_microvolt_per_K": {"300 K": [-490, -294, -114, 5], "600 K": [-603, -405, -211, -42], "900 K": [-676, -478, -281, -94]}, "seebeck_coefficient_by_axis_microvolt_per_K": {"best conducting": {"300 K": [-570, -374, -196, -82], "600 K": [-698, -500, -306, -136], "900 K": [-762, -564, -366, -179]}, "second": {"300 K": [-571, -374, -195, -82], "600 K": [-697, -499, -305, -135], "900 K": [-761, -563, -366, -178]}, "third": {"300 K": [-562, -366, -186, -72], "600 K": [-690, -493, -300, -132], "900 K": [-764, -566, -369, -185]}}, "conductivity_over_relaxation_time_1e18_per_ohm_m_s": {"300 K": [0.017, 0.17, 1.6, 11], "600 K": [0.011, 0.11, 1.0, 7.5], "900 K": [0.0063, 0.063, 0.62, 5.1]}, "conductivity_over_relaxation_time_by_axis_1e18_per_ohm_m_s": {"best conducting": {"300 K": [0.024, 0.24, 2.3, 16], "600 K": [0.015, 0.15, 1.4, 11], "900 K": [0.009, 0.09, 0.88, 7.2]}, "second": {"300 K": [0.021, 0.21, 2.0, 14], "600 K": [0.013, 0.13, 1.2, 9.1], "900 K": [0.0077, 0.076, 0.75, 6.1]}, "third": {"300 K": [0.0069, 0.068, 0.63, 3.8], "600 K": [0.004, 0.039, 0.38, 2.6], "900 K": [0.0023, 0.023, 0.23, 1.8]}}, "fermi_level_above_the_conduction_band_bottom_eV": {"300 K": [-0.1, -0.04, 0.03, 0.14], "600 K": [-0.29, -0.17, -0.05, 0.09], "900 K": [-0.52, -0.34, -0.16, 0.03]}, "conductivity_mass_in_electron_masses": {"300 K": [1.6, 1.6, 1.7, 2.5], "600 K": [2.6, 2.7, 2.8, 3.8], "900 K": [4.5, 4.5, 4.6, 5.6]}, "seebeck_mass_in_electron_masses": {"300 K": [1.8, 1.8, 2.0, 2.8], "600 K": [2.4, 2.4, 2.5, 2.6], "900 K": [2.7, 2.7, 2.7, 2.7]}, "highest_power_factor_over_relaxation_time_1e10_W_per_m_K2_s": {"300 K": 8.2, "600 K": 15, "900 K": 16}, "doping_at_that_power_factor_per_cm3": {"300 K": 5e+20, "600 K": 6e+20, "900 K": 9e+20}, "seebeck_coefficient_at_that_power_factor_microvolt_per_K": {"300 K": -106, "600 K": -172, "900 K": -188}, "gap_of_these_bands_eV": 2.22}, "structure": {"cell": {"a": 7.378, "b": 8.883, "c": 7.685, "beta": 115.1}, "sites": [["Ag", "4e", 0, 0.3214, 0.25], ["Hf", "4a", 0, 0, 0], ["V", "4e", 0, 0.6659, 0.25], ["O", "4e", 0, 0.0713, 0.25], ["O", "8f", 0.0748, 0.2202, 0.6141], ["O", "8f", 0.1947, 0.4461, 0.8965]], "relaxed_in": "r²SCAN", "starting_structure": "a calculated one from the Alexandria database"}, "ground_state": {"method": "r²SCAN", "program": "dft", "energy_above_hull_meV_per_atom": 33, "magnetic_order": "none"}, "notes_on_the_results": {"notes": ["The bands have a gap of 2.22 eV, against a gap of 2.26 eV without spin–orbit coupling.", "Within 0.3 eV of their bottom, the conduction bands have minima at the zone-boundary point k = (0, 1, 0) (one valley), at Γ (one valley, 0.09 eV higher), at the zone-boundary point k = (0.5, 0.5, 0) (2 valleys, 0.20 eV higher) and at the zone-boundary point k = (0, 0, 0.5) (one valley, 0.22 eV higher). Here k is in the reciprocal axes of the conventional cell. Valleys with a barrier of under 15 meV between them count as one."]}, "run_times": {"this_property": ["r²SCAN+SOC single point with band energies, 2 runs (16 atoms, 45 k-points): 36 s (bands at 54 k-points) and 71 s (bands at 96 k-points) on 16 vCPUs (Intel Xeon).", "BoltzTraP2, band interpolation and Boltzmann transport (16 atoms, 13 bands, 114 irreducible k-points): 6 s on 4 vCPUs (AMD EPYC).", "BoltzTraP2, band interpolation and search for valleys (16 atoms, 13 bands, 114 irreducible k-points): 3 s on 4 vCPUs (AMD EPYC).", "Together these used 29 vCPU-minutes."]}}